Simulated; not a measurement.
{"property": "migration barrier of a dopant or an impurity", "host": "ZnTe", "host_structure": "zinc-blende", "guest": "Zr", "defect": "interstitial Zr", "charge": 1, "unpaired_electrons": 3, "choice_of_charge": "A rough first look in r²SCAN tried the charges +4, +3, +2, +1 and 0. This one was taken as the lowest of those over part of the gap. It needn't be the stable one at a given Fermi level.", "definition": "The highest point of the lowest path that was found on which the guest can travel without end in at least one direction, counted from the defect's lowest form (a form is a relaxed local minimum), at a fixed charge and spin. As for diffusion in equilibrium, the path needn't pass through that form, though a guest that starts there has to get out of it first. The guest may take a host atom's site while that atom stays beside it (within 3.3 Å for the lowest form, unless the path has a lower one, and about 4.7 Å on the way, or 0.3 Å more in the larger cell). It leaves out the energy to form the defect, and any trapping at others.", "method": "Plane-wave PAW DFT in our DFT code, on the host's r²SCAN lattice, with the supercell fixed and all atoms free. Forms were relaxed from many starts and joined by climbing-image elastic bands, in r²SCAN at 420 eV, in 64 sites with 2×2×2 k-points. The search then went on from its low forms and hops in 128 sites with one mean-value k-point. In all it took 139 relaxations and 56 bands in r²SCAN. r²SCAN's barrier is from single points on the deciding structures, at 520 eV with 2×2×2 k-points. HSE06's adds to each of those the change from r²SCAN to HSE06 in the 64-site cell, where both relaxed the forms and the bands. HSE06 had no search of its own. The number of unpaired electrons was held, and a path on which it changes could be lower. A charged cell has a uniform background, and no correction, which would nearly cancel in a barrier. There is no zero-point, thermal, spin–orbit or added dispersion term.", "known_errors": "Against measured barriers of interstitials, r²SCAN missed 13 in covalent semiconductors, mostly silicon, by 0.11 eV on average (at worst 0.75 too low); 5 of H, Li and He in TiO₂, SnO₂ and In₂O₃ by 0.42 eV on average (at worst 1.15 too low); and 10 loosely measured ones, most in nitrides, by 0.43 eV on average (at worst 1.15 too low). HSE06 did about as well. None was of a halogen or in HfO₂, ZrO₂ or Al₂O₃, and a measured barrier can include trapping or be along a harder direction. The search can miss a lower form or path. A second one, with other random starts and twice the effort, moved 3 of 97 barriers by over 0.1 eV. VASP, on the same structures, came within 0.02 eV of 18 r²SCAN barriers of closed-shell defects in hosts with a gap, on average, and 0.11 at worst.", "doubts": ["Some of these results are doubtful; see the notes after them."], "migration_barrier_eV": {"r2SCAN": 2.01, "HSE06": 2.12}, "r2SCAN_barrier_is_for_travel": "in all three dimensions", "directions": {"about": "These are r²SCAN's as relaxed, and those by extent count from form A. Directions and planes are in the conventional cell, and stand for their equivalents, which together may span more dimensions than one path does. All but the lowest had a lighter search, and so are upper bounds.", "r2SCAN_barriers_by_extent_of_travel_eV": {"in all three dimensions": 2.0}}, "path": {"about": "Structures and energies here are r²SCAN's as relaxed, before the final single points, and energies count from form A. A letter stands for all of a form's copies by symmetry, and a hop may be taken either way. Up to five of the lowest forms are listed, with those on the path. Other atoms than those named may lie well off their sites.", "forms": {"A": {"r2SCAN_energy_eV": 0.0, "is": "Zr between the sites. Nearest to the guest are 4 Zn at 2.82 to 2.83 Å and 6 Te at 3.11 Å."}, "B": {"r2SCAN_energy_eV": 1.29, "is": "Zr on a site of Zn, with a displaced Zn atom 2.9 Å from it. Nearest to the guest are 4 Te at 2.84 to 2.85 Å and 1 Zn at 2.85 Å."}, "C": {"r2SCAN_energy_eV": 1.37, "is": "Zr between the sites. Nearest to the guest are 4 Te at 2.83 to 2.98 Å, 3 Zn at 2.86 to 2.87 Å and 3 Zn at 3.44 to 3.46 Å."}, "D": {"r2SCAN_energy_eV": 1.48, "is": "Zr between the sites. Nearest to the guest are 1 Te at 2.71 Å, 3 Zn at 2.84 to 2.87 Å and 3 Te at 2.96 to 2.98 Å."}}, "hops": [{"hop": 1, "between": ["A", "C"], "largest_moves": "Zr by 2.3 Å", "r2SCAN_energies_along_it_eV": [0.0, 0.22, 1.25, 2.0, 1.5, 1.38], "is_the_highest": true, "its_moments_or_occupations_change_on_the_way": true}, {"hop": 2, "between": ["C", "D"], "largest_moves": "Zr by 0.5 Å", "r2SCAN_energies_along_it_eV": [1.38, 1.39, 1.45, 1.5, 1.5]}], "a_sequence_of_hops_that_repeats": [1, 2, 2, 1], "at_the_highest_saddle": "Nearest to the guest are 3 Zn at 2.75 to 2.83 Å and 3 Te at 2.81 to 2.84 Å.", "in_HSE06": "Its value is from another path than this one, which comes close in r²SCAN."}, "other_spins_with_energies_over_this_lowest_form": [{"unpaired_electrons": 1, "lowest_form_eV": {"r2SCAN": 0.31}, "top_of_its_path_eV": {"r2SCAN": 1.38}}], "r2SCAN_as_relaxed_by_sites_in_the_supercell_eV": {"64": 2.02, "128": 2.0, "64, for the larger cell's form and saddle": 2.02}, "structures": {"about": "The cells are the host's r²SCAN ones. The atoms are those within 4.5 Å of the guest, in Å from it, as r²SCAN relaxed them. The saddle needn't lie beside the lowest form.", "space_group": "F-43m (216)", "conventional_cell_ang": [[6.114, 0.0, 0.0], [0.0, 6.114, 0.0], [0.0, 0.0, 6.114]], "supercell_ang": [[0.0, 12.227, 12.227], [12.227, 0.0, 12.227], [12.227, 12.227, 0.0]], "lowest_form": ["Zr 0.00 0.00 0.00", "Zn 1.63 1.63 -1.63", "Zn 1.63 -1.63 1.63", "Zn -1.63 -1.63 -1.63", "Zn -1.63 1.63 1.64", "Te 3.10 0.00 0.00", "Te 0.00 3.11 0.01", "Te 0.00 -0.01 -3.11", "Te 0.00 0.00 3.11", "Te 0.00 -3.11 0.00", "Te -3.11 0.00 0.00"], "highest_saddle": ["Zr 0.00 0.00 0.00", "Zn -2.49 -0.81 -0.82", "Te -0.69 0.92 -2.56", "Te -0.69 -2.56 0.93", "Zn 0.90 2.54 -0.83", "Zn 0.90 -0.84 2.54", "Te 2.59 0.82 0.83", "Zn -2.20 2.27 2.27", "Te 2.33 -2.25 -2.25", "Te -3.83 0.79 0.79", "Te -0.70 3.87 0.79", "Te -0.70 0.78 3.87", "Zn 0.87 -0.77 -3.89", "Zn 0.87 -3.89 -0.77", "Zn 3.98 -0.78 -0.78"]}, "notes_on_the_results": {"doubts": ["The search reached its limit of time before it had tried every likely hop, so a lower path is likelier than usual.", "If the spin changes on the way, to 1 unpaired electrons, the barrier in r²SCAN could be as low as 1.38 eV. The crossing between the spins wasn't calculated."]}, "warnings_in_any_run_including_those_set_aside": {"cutoff_below_recommended": "The cutoff of 420 eV is below the recommended 500 eV.", "changed_orbitals": "An atom's p, d or f electrons moved to other orbitals or atoms between two SCF runs.", "changed_spin": "The magnetic moment of an atom or the cell changed by 0.3 Bohr magnetons between two SCF runs.", "neb_electronic_states": "The barrier may be based on energies from two different electronic states.", "neb_end_point": "The last end point has a residual force of 0.0961 eV/Å, so the barrier from this end point is underestimated.", "barrier_in_doubt": "The path is highest at an end point, so it has no barrier, to the accuracy of force_tolerance."}, "run_times": ["a first look at one charge, with several r²SCAN relaxations side by side, in our DFT code (65 atoms): 3,087 s on 16 vCPUs (AMD EPYC).", "a stretch of the search, which is many r²SCAN relaxations and elastic bands, in our DFT code, 14 runs (65 to 129 atoms): 355 to 8,623 s each on 32 vCPUs (AMD EPYC).", "r²SCAN single point, in our DFT code, 6 runs (65 atoms): 85 to 260 s each on 16 vCPUs (AMD EPYC).", "r²SCAN single point, at the higher cutoff and on the finer mesh, in our DFT code, 5 runs (129 atoms): 534 to 1,212 s each on 16 vCPUs (AMD EPYC).", "relaxations in r²SCAN and then in HSE06, in our DFT code, 2 runs (65 atoms): 889 to 1,018 s each on 16 vCPUs (AMD EPYC).", "elastic bands in r²SCAN and then in HSE06, with their ends' relaxations, in our DFT code, 6 runs (65 atoms): 1,608 to 4,613 s each on 32 vCPUs (AMD EPYC, Intel Xeon).", "HSE06 single point, in our DFT code (65 atoms): 915 s on 16 vCPUs (AMD EPYC).", "relaxations in r²SCAN and then in HSE06, in our DFT code (65 atoms): 1,164 s on 32 vCPUs (AMD EPYC)."]}